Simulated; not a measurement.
{"what": "The passage of one Pd atom through monolayer 1H-MoS₂ with a vacancy of one Mo and three of its S neighbours (cut from the upper face).", "series": ["Metals through monolayer 1H-MoS₂ with a vacancy of one Mo and three of its S neighbours (cut from the upper face) (the metal changes)", "Pd through openings in monolayer 1H-MoS₂ (the opening changes)"], "method": "Plane-wave PAW DFT in our DFT code, with a smooth cutoff about 450 eV, Gaussian smearing of 0.01 eV, a dipole correction and a search for lower electronic states at each minimum and top. Structures, and every value that names no other method, are from r²SCAN+rVV10 on Γ alone, at its own lattice constant. The values of HSE06+rVV10, rev-vdW-DF2, RPBE are single points at those structures, and not their own minima or saddles. HSE06's rVV10 has our DFT code's own fitted damping. RPBE has no dispersion. Each value under energies includes the change that r²SCAN+rVV10 gave on a Γ-centred 3×3 k-mesh. The periodic cell is neutral, with one guest, and the sheet free-standing, with no substrate, metal film or field. Energies are static, with no zero-point or thermal terms, and with collinear spin and no spin–orbit coupling.", "search": "The learned potential PET-MAD-S 1.6 proposed the structures: it dropped the atom on up to ten spots of each face (or of one, where they're alike) and put it at 16 random places in the sheet, all within 2.4 Å of the defect's middle. The minima and tops given here were then relaxed in r²SCAN+rVV10, with every atom free and the cell fixed, the tops by a climbing elastic band. The atom was also dropped into the widest channel, and straight over the potential's best landing, in r²SCAN+rVV10 itself. The path is the lowest over all those hops, which may be joined through copies by symmetry. Hops that looked far lower than the highest weren't climbed. No path was tried on which the atom stays behind in place of one of the sheet's, so a lower route may exist.", "lab_check": "The barriers are unchecked, as we found no measured one for a metal's passage through a known opening. Against related measurements, mostly on supported sheets or bulk crystals, r²SCAN+rVV10 missed two of our marks. Taking a top under the free atom's energy plus 0.3 eV as passable, it gave 4 of 5 reported outcomes (3 of them inferred with DFT's help), but not the only one that was blocked, Au at bilayer silica. For K on graphene it gave a binding 46% (0.46 eV) stronger, and a height just over 7% lower, than those on graphite, against marks of 25% and 7%. It met our marks on 6 bond lengths in graphene's holes (1.2% off on average; 4 are EXAFS fits of N-doped carbon powders) and on adatoms' sites and magnetism (5 of 6 right, but not Co's site).", "known_errors": "The search can miss a lower path or minimum. A second one, with other random starts and twice the effort, moved 5 of 58 random cases' barriers by over 0.1 eV: one down by 0.4 eV (53%), and four up by 8 to 14%. Another learned potential led DFT to a barrier over 0.1 eV lower in 2 of 27 (by 4 to 5%), and to such a deeper minimum in 1 of 28 (by 7% of its binding). Cells about twice as large moved 10 barriers by 0.05 eV on average (1.5% of their mean, but 45% of the smallest), and their binding energies by up to 7%, though the cases that depend most on the k-mesh weren't among them. In 4 cases VASP, on the same structures, differed by up to 0.02 eV in the barrier (at most 8%) and up to 0.13 eV in the binding energy (29% of that one).", "definitions": "A minimum counts if the guest has pulled none of the sheet's atoms from its place and lies within 3.2 Å of the defect's axis, or else only where no other was found. A landing is the lowest such one that an atom dropped from that side relaxed into, which can lie within the sheet, or at which the proposed paths stopped at over 2.1 Å from the middle on that side, if the way from there has the same top. A barrier is the path's top over that landing, so it leaves out the energy to get away again afterwards. The binding energy is the free atom's and the empty sheet's, less that of the deepest minimum that counts, which needn't lie on the path. A height is over the sheet's middle plane, as that lies about the atom. The solid metal is fcc Pd.", "empty_sheet": {"cell": "Mo26S51", "unstrained_lattice_constant_A": 3.172, "faces_are_alike": false, "widest_straight_channel_radius_to_the_nuclei_A": 1.73, "cell_moment_muB": {"r²SCAN+rVV10": 0.0, "HSE06+rVV10": 0.0, "rev-vdW-DF2": 0.0, "RPBE": 0.0}, "highest_filled_and_lowest_empty_level_from_the_upper_vacuum_eV": {"r²SCAN+rVV10": [-5.88, -4.88], "HSE06+rVV10": [-6.18, -4.74]}, "about": "This is the lowest form that was found from starts near the plain cut. One whose atoms have hopped to other sites could be lower.", "largest_move_as_the_opening_relaxed_A": 2.43, "rebuilt": "Its lowest form that was found, which is used here, has moved one S from a height of -1.6 to 0.8 Å."}, "free_atom_moment_muB": {"r²SCAN+rVV10": 0.0, "HSE06+rVV10": 0.0, "rev-vdW-DF2": 0.0, "RPBE": 0.0}, "outcome": "In r²SCAN+rVV10 the cell's moment is 2 μB at the upper landing and 0 at the top, so the barrier assumes that the spin changes freely on the way. In r²SCAN+rVV10 the opening holds the atom 2.4 eV more tightly than the perfect sheet does, so getting away costs more than passing.", "energies": {"barrier_from_above_eV": {"r²SCAN+rVV10": 0.7, "HSE06+rVV10": 0.68, "rev-vdW-DF2": 0.65, "RPBE": 0.76}, "barrier_from_below_eV": {"r²SCAN+rVV10": 0.07, "HSE06+rVV10": 0.04, "rev-vdW-DF2": 0.06, "RPBE": 0.04}, "binding_energy_eV": {"r²SCAN+rVV10": 5.06, "HSE06+rVV10": 4.61, "rev-vdW-DF2": 4.63, "RPBE": 3.74}, "top_over_the_free_atom_eV": {"r²SCAN+rVV10": -4.36, "HSE06+rVV10": -3.93, "rev-vdW-DF2": -3.98, "RPBE": -2.98}, "deepest_minimum_over_the_solid_metal_eV": {"r²SCAN+rVV10": -0.62}, "top_over_the_solid_metal_eV": {"r²SCAN+rVV10": 0.08}, "deepest_minimum_over_an_adatom_on_the_perfect_sheet_eV": {"r²SCAN+rVV10": -2.41, "HSE06+rVV10": -2.46, "rev-vdW-DF2": -2.28, "RPBE": -2.22}, "top_over_an_adatom_on_the_perfect_sheet_eV": {"r²SCAN+rVV10": -1.71, "HSE06+rVV10": -1.78, "rev-vdW-DF2": -1.63, "RPBE": -1.46}}, "agreement": {"barrier_from_above": "The 4 functionals span 0.11 eV (16% of r²SCAN+rVV10's value), and agree on the sign.", "binding_energy": "The 4 functionals span 1.32 eV (26% of r²SCAN+rVV10's value), and agree on the sign.", "top_over_the_free_atom": "The 4 functionals span 1.38 eV (32% of r²SCAN+rVV10's value), and agree on the sign."}, "rates": {"about": "log₁₀ of the passages a second of an atom at the upper landing, by Arrhenius's law with an assumed, and not calculated, attempt frequency of 10¹³ per second. It leaves out getting away on the far side, and the atom's leaving by easier ways.", "at_100_C": {"r²SCAN+rVV10": 3.5, "HSE06+rVV10": 3.8, "rev-vdW-DF2": 4.2, "RPBE": 2.7, "spread_in_decades": 1.5}, "at_400_C": {"r²SCAN+rVV10": 7.8, "HSE06+rVV10": 7.9, "rev-vdW-DF2": 8.1, "RPBE": 7.3, "spread_in_decades": 0.8}}, "landing_from_above": {"height_A": -0.34, "nearest_neighbours_A": {"S": [2.3, 2.3, 2.32], "Mo": [2.92, 2.97]}, "guest_hirshfeld_moment_muB": 0.08, "guest_bader_charge_e": 0.02, "largest_move_of_a_sheet_atom_A": 0.79, "cell_moment_muB": {"r²SCAN+rVV10": 2.0, "HSE06+rVV10": 2.0, "rev-vdW-DF2": 2.0, "RPBE": 2.0}, "highest_filled_and_lowest_empty_level_from_the_upper_vacuum_eV": {"r²SCAN+rVV10": [-5.79, -5.42], "HSE06+rVV10": [-6.18, -5.28]}}, "landing_from_below": {"height_A": -1.44, "nearest_neighbours_A": {"S": [2.3, 2.39, 2.39], "Mo": [2.71, 2.71]}, "guest_hirshfeld_moment_muB": 0.0, "guest_bader_charge_e": 0.13, "largest_move_of_a_sheet_atom_A": 0.16, "cell_moment_muB": {"r²SCAN+rVV10": 0.0, "HSE06+rVV10": 0.0, "rev-vdW-DF2": 0.0, "RPBE": 0.0}, "highest_filled_and_lowest_empty_level_from_the_upper_vacuum_eV": {"r²SCAN+rVV10": [-5.86, -4.97], "HSE06+rVV10": [-6.17, -4.84]}}, "top_of_the_path": {"height_A": -1.25, "nearest_neighbours_A": {"S": [2.28, 2.34, 2.37], "Mo": [2.64, 2.79]}, "guest_hirshfeld_moment_muB": 0.04, "guest_bader_charge_e": 0.11, "largest_move_of_a_sheet_atom_A": 0.47, "cell_moment_muB": {"r²SCAN+rVV10": 0.0, "HSE06+rVV10": 0.0, "rev-vdW-DF2": 0.0, "RPBE": 0.0}, "highest_filled_and_lowest_empty_level_from_the_upper_vacuum_eV": {"r²SCAN+rVV10": [-5.74, -5.15], "HSE06+rVV10": [-6.09, -5.04]}, "energy_of_bending_the_sheet_alone_eV": 0.47}, "path": {"about": "From above to below, in r²SCAN+rVV10, without the finer mesh. Energies count from the landing from above, and the images' include the smearing's entropy.", "steps": [{"minimum_eV": 0.0, "height_A": -0.34, "nearest_neighbours_A": {"S": [2.3, 2.3, 2.32], "Mo": [2.92, 2.97]}}, {"hop": "climbed", "top_eV": 0.69, "images_height_A": [-0.34, -0.42, -0.84, -1.25, -1.44], "images_eV": [0.0, 0.05, 0.49, 0.69, 0.62], "images_cell_moment_muB": [2.0, 2.0, 0.0, 0.0, 0.0]}, {"minimum_eV": 0.62, "height_A": -1.44, "nearest_neighbours_A": {"S": [2.3, 2.39, 2.39], "Mo": [2.71, 2.71]}}], "crosses_this_far_from_the_axis_A": 0.3}, "structures": {"about": "Cartesian positions in Å, from r²SCAN+rVV10, of the guest and of 24 of the sheet's atoms about its way.", "cell": [[14.276, 8.242, 0.0], [-14.276, 8.242, 0.0], [0.0, 0.0, 17.0]], "empty": ["Mo 4.71 -2.72 0.00", "Mo 3.17 0.05 -0.02", "S 4.70 -0.86 1.54", "S 4.72 -0.91 -1.57", "S -3.02 1.74 1.44", "S -3.20 1.85 -1.69", "S 1.18 -0.68 0.83", "Mo -1.60 2.76 -0.19", "S 0.07 1.60 -1.20", "Mo 1.65 2.79 -0.08", "S 3.13 1.86 1.53", "S 3.20 1.80 -1.61", "S 1.57 4.56 1.51", "S 1.64 4.57 -1.62", "Mo -1.59 -2.82 -0.08", "S -0.04 -3.64 1.53", "S 0.04 -3.67 -1.61", "Mo 1.54 -2.77 -0.02", "S 3.09 -3.64 1.54", "S 3.15 -3.63 -1.57", "S -3.16 -3.64 1.51", "S -3.14 -3.70 -1.62", "Mo -3.19 0.00 -0.19", "S -1.35 -0.86 -1.20"], "landing_from_above": ["Pd 0.26 -0.08 -0.25", "Mo 4.74 -2.74 0.05", "Mo 3.16 -0.05 0.08", "S 4.76 -0.88 1.61", "S 4.68 -0.94 -1.52", "S -3.02 1.75 1.43", "S -3.22 1.86 -1.71", "S 1.49 -0.86 1.53", "Mo -1.60 2.73 -0.22", "S 0.04 1.76 -1.61", "Mo 1.56 2.76 -0.13", "S 3.08 1.86 1.52", "S 3.16 1.73 -1.58", "S 1.53 4.53 1.47", "S 1.62 4.58 -1.66", "Mo -1.61 -2.74 -0.12", "S -0.08 -3.60 1.53", "S 0.09 -3.60 -1.57", "Mo 1.61 -2.71 0.09", "S 3.14 -3.68 1.61", "S 3.15 -3.59 -1.52", "S -3.16 -3.60 1.49", "S -3.15 -3.68 -1.64", "Mo -3.16 0.02 -0.21", "S -1.46 -0.91 -1.56"], "landing_from_below": ["Pd 0.94 -0.54 -1.36", "Mo 4.71 -2.72 -0.01", "Mo 3.20 0.10 -0.02", "S 4.71 -0.87 1.55", "S 4.72 -0.90 -1.57", "S -3.01 1.74 1.41", "S -3.21 1.86 -1.73", "S 1.20 -0.69 0.91", "Mo -1.60 2.76 -0.23", "S 0.10 1.70 -1.32", "Mo 1.67 2.83 -0.09", "S 3.14 1.89 1.55", "S 3.22 1.84 -1.62", "S 1.57 4.58 1.52", "S 1.66 4.61 -1.63", "Mo -1.61 -2.86 -0.09", "S -0.07 -3.66 1.55", "S 0.02 -3.71 -1.62", "Mo 1.52 -2.82 -0.02", "S 3.11 -3.64 1.55", "S 3.14 -3.64 -1.57", "S -3.18 -3.65 1.52", "S -3.16 -3.74 -1.63", "Mo -3.19 0.01 -0.23", "S -1.42 -0.94 -1.32"], "top_of_the_path": ["Pd 0.89 -0.33 -1.11", "Mo 4.72 -2.72 0.01", "Mo 3.25 0.05 0.01", "S 4.75 -0.88 1.59", "S 4.75 -0.92 -1.56", "S -2.99 1.76 1.41", "S -3.23 1.86 -1.73", "S 1.31 -0.74 1.09", "Mo -1.60 2.76 -0.25", "S 0.06 1.84 -1.61", "Mo 1.61 2.80 -0.18", "S 3.09 1.90 1.51", "S 3.23 1.79 -1.63", "S 1.55 4.54 1.46", "S 1.65 4.62 -1.67", "Mo -1.61 -2.85 -0.05", "S -0.06 -3.67 1.57", "S 0.02 -3.68 -1.59", "Mo 1.53 -2.80 0.02", "S 3.12 -3.66 1.57", "S 3.14 -3.62 -1.55", "S -3.19 -3.65 1.54", "S -3.15 -3.72 -1.60", "Mo -3.20 0.02 -0.21", "S -1.38 -0.89 -1.21"]}, "run_times": ["relaxation with r²SCAN+rVV10 in our DFT code (3 atoms): 6 s on 8 vCPUs (AMD EPYC).", "starting structures, relaxed by the learned potential PET-MAD-S 1.6 (77 atoms): 66 s on 4 vCPUs (AMD EPYC).", "r²SCAN+rVV10 relaxations in our DFT code, with searches for lower electronic states, 32 runs (77 to 78 atoms): 94 to 1,474 s each on 16 vCPUs (AMD EPYC, Intel Xeon).", "a search for resting places and paths, by the learned potential PET-MAD-S 1.6 (78 atoms): 232 s on 8 vCPUs (AMD EPYC).", "r²SCAN+rVV10 climbing elastic band in our DFT code, with a search for lower electronic states at its top (78 atoms): 1,872 s on 16 vCPUs (Intel Xeon).", "single points in our DFT code, with searches for lower electronic states, by r²SCAN+rVV10, rev-vdW-DF2, RPBE, 5 runs (1 to 78 atoms): 143 to 1,630 s each on 16 vCPUs (AMD EPYC).", "HSE06+rVV10 single point in our DFT code, started from r²SCAN+rVV10's, with searches for lower electronic states, 5 runs (1 to 78 atoms): 25 to 153 s each on one H200.", "single points in our DFT code, with searches for lower electronic states, by r²SCAN+rVV10 (77 atoms): 254 s on 16 vCPUs (AMD EPYC).", "r²SCAN+rVV10 relaxation of the solid metal in our DFT code (1 atoms): 8 s on 8 vCPUs (AMD EPYC)."]}